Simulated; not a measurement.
{"formula": "Ag4ZnF6", "space_group": "P4/mnc", "property": "electric field gradients and quadrupole couplings", "method": {"name": "r²SCAN", "program": "dft", "known_error": "In our tests on 74 crystals, 83 quadrupole couplings of various elements lay typically 10% from the measured ones, and within 25% four times in five, though small ones can be far off."}, "notes": ["The gradients are for atoms at rest. Vzz is the tensor's principal value of largest size. A coupling is the size of eQVzz/h, for the isotope's tabulated quadrupole moment Q (Stone, IAEA, INDC(NDS)-0833, 2021). A site's number counts its element's sites in the structure's order.", "The remaining notes are on the crystal's structure and ground state.", "r²SCAN puts Cu's and Ag's filled d levels too high, so such a compound's gap is typically 1 to 2 eV too narrow, and can close."], "structure": {"cell": {"a": 6.556, "c": 7.083}, "sites": [["Ag", "8g", 0.1509, 0.6509, 0.25], ["Zn", "2a", 0, 0, 0], ["F", "4e", 0, 0, 0.2787], ["F", "8h", 0.1049, 0.2964, 0]], "relaxed_in": "r²SCAN", "starting_structure": "a calculated one from the Alexandria database"}, "values": {"sites": {"Ag": {"Vzz_1e21_V_per_m2": -4.18, "asymmetry": 0.54}, "Zn": {"Vzz_1e21_V_per_m2": -3.37, "asymmetry": 0.0, "Vzz_axis": "along c (towards a neighbouring F)", "isotope": "67Zn", "quadrupole_coupling_size_MHz": 9.95, "highest_NQR_line_MHz": 2.99}, "F1": {"Vzz_1e21_V_per_m2": 0.95, "asymmetry": 0.0}, "F2": {"Vzz_1e21_V_per_m2": -1.24, "asymmetry": 0.42}}}, "ground_state": {"method": "r²SCAN", "program": "dft", "energy_above_hull_meV_per_atom": 54, "magnetic_order": "none"}, "run_times": {"this_property": ["r²SCAN single point with electric field gradients (22 atoms, 128 k-points): 18 s on 4 vCPUs (AMD EPYC)."]}}